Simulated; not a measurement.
{"formula": "K2Ca3Br8", "space_group": "C2/m", "property": "Bader charges", "method": {"name": "r²SCAN+rVV10, with Bader's analysis of the density", "program": "our DFT code", "known_error": "In our tests on over 100 crystals, our DFT code's and VASP's mean charges of an element differed by 0.01 e in the median, and by about 0.3 e at most, in perchlorates, where our DFT code's match a calculation with all the electrons."}, "notes": ["A Bader charge is not an oxidation state: in a salt it's usually smaller, and in an alloy it also counts how the atoms share the space.", "Our own script averages the atoms' charges, and gives any maximum of the density on a bond between two like atoms of a non-metal or metalloid to those atoms.", "The remaining notes are on the crystal's structure and ground state.", "The gap of a halide in r²SCAN+rVV10 is typically 25 to 35% too narrow, by our tests."], "structure": {"cell": {"a": 15.746, "b": 8.516, "c": 7.31, "beta": 108.66}, "sites": [["K", "4i", 0.2653, 0, 0.8375], ["Ca", "2a", 0, 0, 0], ["Ca", "4h", 0, 0.2598, 0.5], ["Br", "4i", 0.1054, 0, 0.408], ["Br", "4i", 0.3842, 0, 0.5518], ["Br", "8j", 0.1084, 0.2329, 0.8993]], "relaxed_in": "r²SCAN+rVV10", "starting_structure": "a calculated one from the Open Quantum Materials Database"}, "values": {"mean_charges_e": {"K": 0.86, "Ca": 1.56, "Br": -0.8}, "mean_basin_volumes_Å3": {"K": 22.0, "Ca": 13.7, "Br": 43.3}}, "ground_state": {"method": "r²SCAN+rVV10", "program": "our DFT code", "energy_above_hull_meV_per_atom": 25, "magnetic_order": "none"}, "notes_on_the_results": {"notes": ["The basins leave out 7% of the cell, where the density is under 0.001 electrons per bohr³."]}, "run_times": {"this_property": ["Our DFT code, r²SCAN+rVV10 single point with Bader charges (13 atoms, 100 k-points): 15 s on 16 vCPUs (Intel Xeon)."]}}